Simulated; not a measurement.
{"what": "The passage of one Fe atom through monolayer 1H-MoSe₂ with a vacancy of one Mo and all its six Se neighbours.", "series": ["Metals through monolayer 1H-MoSe₂ with a vacancy of one Mo and all its six Se neighbours (the metal changes)", "Fe through openings in monolayer 1H-MoSe₂ (the opening changes)"], "method": "Plane-wave PAW DFT in our DFT code, with a smooth cutoff about 510 eV, Gaussian smearing of 0.01 eV, a dipole correction and a search for lower electronic states at each minimum and top. Structures, and every value that names no other method, are from r²SCAN+rVV10 on Γ alone, at its own lattice constant. The values of HSE06+rVV10, rev-vdW-DF2, RPBE are single points at those structures, and not their own minima or saddles. HSE06's rVV10 has our DFT code's own fitted damping. RPBE has no dispersion. Each value under energies includes the change that r²SCAN+rVV10 gave on a Γ-centred 3×3 k-mesh. The periodic cell is neutral, with one guest, and the sheet free-standing, with no substrate, metal film or field. Energies are static, with no zero-point or thermal terms, and with collinear spin and no spin–orbit coupling.", "search": "The learned potential PET-MAD-S 1.6 proposed the structures: it dropped the atom on up to ten spots of each face (or of one, where they're alike) and put it at 16 random places in the sheet, all within 3.9 Å of the defect's middle. The minima and tops given here were then relaxed in r²SCAN+rVV10, with every atom free and the cell fixed, the tops by a climbing elastic band. The atom was also dropped into the widest channel, and straight over the potential's best landing, in r²SCAN+rVV10 itself. The path is the lowest over all those hops, which may be joined through copies by symmetry. Hops that looked far lower than the highest weren't climbed. No path was tried on which the atom stays behind in place of one of the sheet's, so a lower route may exist. The landings and the path were chosen on the coarser k-mesh. In choosing the deepest minimum, one more within 0.15 eV of the lowest was also compared on the finer one.", "lab_check": "The barriers are unchecked, as we found no measured one for a metal's passage through a known opening. Against related measurements, mostly on supported sheets or bulk crystals, r²SCAN+rVV10 missed two of our marks. Taking a top under the free atom's energy plus 0.3 eV as passable, it gave 4 of 5 reported outcomes (3 of them inferred with DFT's help), but not the only one that was blocked, Au at bilayer silica. For K on graphene it gave a binding 46% (0.46 eV) stronger, and a height just over 7% lower, than those on graphite, against marks of 25% and 7%. It met our marks on 6 bond lengths in graphene's holes (1.2% off on average; 4 are EXAFS fits of N-doped carbon powders) and on adatoms' sites and magnetism (5 of 6 right, but not Co's site).", "known_errors": "The search can miss a lower path or minimum. A second one, with other random starts and twice the effort, moved 5 of 58 random cases' barriers by over 0.1 eV: one down by 0.4 eV (53%), and four up by 8 to 14%. Another learned potential led DFT to a barrier over 0.1 eV lower in 2 of 27 (by 4 to 5%), and to such a deeper minimum in 1 of 28 (by 7% of its binding). Cells about twice as large moved 10 barriers by 0.05 eV on average (1.5% of their mean, but 45% of the smallest), and their binding energies by up to 7%, though the cases that depend most on the k-mesh weren't among them. In 4 cases VASP, on the same structures, differed by up to 0.02 eV in the barrier (at most 8%) and up to 0.13 eV in the binding energy (29% of that one).", "definitions": "A minimum counts if the guest has pulled none of the sheet's atoms from its place and lies within 4.7 Å of the defect's axis, or else only where no other was found. A landing is the lowest such one that an atom dropped from that side relaxed into, which can lie within the sheet, or at which the proposed paths stopped at over 2.2 Å from the middle on that side, if the way from there has the same top. A barrier is the path's top over that landing, so it leaves out the energy to get away again afterwards. The binding energy is the free atom's and the empty sheet's, less that of the deepest minimum that counts, which needn't lie on the path. A height is over the sheet's middle plane, as that lies about the atom. The solid metal is bcc Fe.", "empty_sheet": {"cell": "Mo26Se48", "unstrained_lattice_constant_A": 3.304, "faces_are_alike": true, "widest_straight_channel_radius_to_the_nuclei_A": 3.23, "cell_moment_muB": {"r²SCAN+rVV10": 4.0, "HSE06+rVV10": 4.0, "rev-vdW-DF2": 0.01, "RPBE": 4.0}, "highest_filled_and_lowest_empty_level_from_the_upper_vacuum_eV": {"r²SCAN+rVV10": [-5.34, -5.01], "HSE06+rVV10": [-5.64, -4.82]}, "about": "This is the lowest form that was found from starts near the plain cut. One whose atoms have hopped to other sites could be lower.", "largest_move_as_the_opening_relaxed_A": 0.41}, "free_atom_moment_muB": {"r²SCAN+rVV10": 4.0, "HSE06+rVV10": 4.0, "rev-vdW-DF2": 4.0, "RPBE": 4.0}, "outcome": "A trap lies on the path, out of which the atom has to climb about 0.5 eV in r²SCAN+rVV10, more than the barrier from above. In r²SCAN+rVV10 the cell's moment is 6 μB at the upper landing and 4 at the top, so the barrier assumes that the spin changes freely on the way. In r²SCAN+rVV10 the opening holds the atom 3.8 eV more tightly than the perfect sheet does, so getting away costs more than passing. In its deepest minimum the guest has opened a bond of the sheet, and pushed one Se 2.1 Å from its site. That minimum still counts, as each atom keeps at least half of its bonds.", "energies": {"barrier_from_above_eV": {"r²SCAN+rVV10": 0.11, "HSE06+rVV10": 0.04, "rev-vdW-DF2": 0.12, "RPBE": 0.09}, "binding_energy_eV": {"r²SCAN+rVV10": 5.44, "HSE06+rVV10": 4.36, "rev-vdW-DF2": 5.44, "RPBE": 5.08}, "top_over_the_free_atom_eV": {"r²SCAN+rVV10": -4.96, "HSE06+rVV10": -4.04, "rev-vdW-DF2": -4.94, "RPBE": -4.55}, "top_over_the_deepest_minimum_eV": {"r²SCAN+rVV10": 0.48, "HSE06+rVV10": 0.32, "rev-vdW-DF2": 0.51, "RPBE": 0.52}, "deepest_minimum_over_the_solid_metal_eV": {"r²SCAN+rVV10": -0.56}, "top_over_the_solid_metal_eV": {"r²SCAN+rVV10": -0.08}, "deepest_minimum_over_an_adatom_on_the_perfect_sheet_eV": {"r²SCAN+rVV10": -3.77, "HSE06+rVV10": -3.63, "rev-vdW-DF2": -3.59, "RPBE": -3.91}, "top_over_an_adatom_on_the_perfect_sheet_eV": {"r²SCAN+rVV10": -3.29, "HSE06+rVV10": -3.31, "rev-vdW-DF2": -3.08, "RPBE": -3.38}}, "agreement": {"barrier_from_above": "The 4 functionals span 0.08 eV (73% of r²SCAN+rVV10's value), and agree on the sign.", "binding_energy": "The 4 functionals span 1.08 eV (20% of r²SCAN+rVV10's value), and agree on the sign.", "top_over_the_free_atom": "The 4 functionals span 0.92 eV (19% of r²SCAN+rVV10's value), and agree on the sign."}, "landing_from_above": {"height_A": 0.38, "nearest_neighbours_A": {"Se": [2.4], "Mo": [2.77, 2.83, 2.87]}, "guest_hirshfeld_moment_muB": 3.42, "guest_bader_charge_e": 0.43, "sheet_bonds_opened": ["Mo–Se from 2.65 to 4.34 Å"], "largest_move_of_a_sheet_atom_A": 1.7, "cell_moment_muB": {"r²SCAN+rVV10": 6.0, "HSE06+rVV10": 4.0, "rev-vdW-DF2": 4.0, "RPBE": 4.0}, "highest_filled_and_lowest_empty_level_from_the_upper_vacuum_eV": {"r²SCAN+rVV10": [-5.45, -5.21], "HSE06+rVV10": [-5.7, -5.14]}}, "deepest_minimum": {"height_A": -0.0, "nearest_neighbours_A": {"Se": [2.44, 2.44], "Mo": [2.69, 2.69, 2.98, 2.99]}, "guest_hirshfeld_moment_muB": 3.22, "guest_bader_charge_e": 0.46, "sheet_bonds_opened": ["Mo–Se from 2.65 to 4.86 Å", "Mo–Se from 2.65 to 4.86 Å"], "largest_move_of_a_sheet_atom_A": 2.07, "cell_moment_muB": {"r²SCAN+rVV10": 4.0, "HSE06+rVV10": 4.0, "rev-vdW-DF2": 4.0, "RPBE": 4.0}, "highest_filled_and_lowest_empty_level_from_the_upper_vacuum_eV": {"r²SCAN+rVV10": [-5.4, -5.2], "HSE06+rVV10": [-5.68, -5.11]}}, "top_of_the_path": {"height_A": 0.08, "nearest_neighbours_A": {"Se": [2.43], "Mo": [2.76, 2.76]}, "guest_hirshfeld_moment_muB": 3.37, "guest_bader_charge_e": 0.43, "sheet_bonds_opened": ["Mo–Se from 2.65 to 3.52 Å", "Mo–Se from 2.65 to 4.68 Å"], "largest_move_of_a_sheet_atom_A": 2.04, "cell_moment_muB": {"r²SCAN+rVV10": 4.0, "HSE06+rVV10": 4.0, "rev-vdW-DF2": 4.0, "RPBE": 4.0}, "highest_filled_and_lowest_empty_level_from_the_upper_vacuum_eV": {"r²SCAN+rVV10": [-5.4, -5.14], "HSE06+rVV10": [-5.68, -5.04]}, "energy_of_bending_the_sheet_alone_eV": 1.27}, "lower_minimum_with_an_atom_of_the_sheet_out_of_its_place": {"under_the_deepest_that_counts_eV": 0.3, "height_A": 0.01, "from_the_axis_A": 1.27, "nearest_neighbours_A": {"Se": [2.31, 2.5, 2.61], "Mo": [2.5, 2.52]}, "sheet_bonds_opened": ["Mo–Se from 2.65 to 5.35 Å", "Mo–Se from 2.58 to 3.64 Å"], "sheet_bonds_made": ["Mo–Se from 4.76 to 2.53 Å"]}, "path": {"about": "From above to below, in r²SCAN+rVV10, without the finer mesh. Energies count from the landing from above, and the images' include the smearing's entropy.", "steps": [{"minimum_eV": 0.0, "height_A": 0.38, "nearest_neighbours_A": {"Se": [2.4], "Mo": [2.77, 2.83, 2.87]}}, {"hop": "climbed", "top_eV": 0.1, "images_height_A": [0.38, -0.05, -0.04, 0.08, -0.38], "images_eV": [0.0, 0.07, -0.38, 0.1, 0.0], "images_cell_moment_muB": [6.0, 4.0, 4.0, 4.0, 6.0], "its_dips_relaxed": [{"minimum_eV": -0.39, "height_A": -0.0, "nearest_neighbours_A": {"Se": [2.44, 2.44], "Mo": [2.69, 2.69, 2.98, 2.99]}}]}, {"minimum_eV": 0.0, "height_A": -0.38, "nearest_neighbours_A": {"Se": [2.4], "Mo": [2.77, 2.83, 2.87]}}], "crosses_this_far_from_the_axis_A": 0.3, "higher_paths_tops_eV": [0.41]}, "structures": {"about": "Cartesian positions in Å, from r²SCAN+rVV10, of the guest and of 24 of the sheet's atoms about its way.", "cell": [[14.866, 8.583, 0.0], [-14.866, 8.583, 0.0], [0.0, 0.0, 17.0]], "empty": ["Mo 3.23 -0.29 0.00", "Se 4.89 -0.98 1.68", "Se 4.89 -0.98 -1.68", "Se -2.96 1.71 1.56", "Se -2.96 1.71 -1.56", "Mo -1.33 2.95 0.00", "Se -1.60 4.72 1.68", "Se -1.60 4.72 -1.68", "Mo 1.36 2.97 0.00", "Se 2.98 1.72 1.58", "Se 2.98 1.72 -1.58", "Se 1.60 4.74 1.69", "Se 1.60 4.74 -1.69", "Mo -1.89 -2.66 0.00", "Se 0.00 -3.44 1.58", "Se 0.00 -3.44 -1.58", "Mo 1.86 -2.65 0.00", "Se 3.29 -3.75 1.69", "Se 3.29 -3.75 -1.68", "Se -3.30 -3.76 1.69", "Se -3.30 -3.76 -1.69", "Se -4.89 -0.98 1.68", "Se -4.89 -0.98 -1.68", "Mo -3.22 -0.32 0.00"], "landing_from_above": ["Fe -0.05 -0.43 0.41", "Mo 3.02 -0.18 -0.03", "Se 4.76 -0.93 1.62", "Se 4.78 -0.92 -1.67", "Se -1.49 0.90 1.80", "Se -2.86 1.68 -1.42", "Mo -1.14 2.82 0.11", "Se -1.62 4.67 1.69", "Se -1.59 4.65 -1.62", "Mo 1.30 2.92 0.00", "Se 2.92 1.75 1.62", "Se 2.94 1.77 -1.63", "Se 1.59 4.73 1.69", "Se 1.57 4.74 -1.67", "Mo -1.77 -2.63 -0.03", "Se -0.03 -3.42 1.64", "Se -0.05 -3.51 -1.69", "Mo 1.63 -2.58 -0.06", "Se 3.17 -3.69 1.60", "Se 3.19 -3.71 -1.69", "Se -3.26 -3.74 1.66", "Se -3.30 -3.74 -1.68", "Se -4.77 -0.90 1.66", "Se -4.76 -0.93 -1.62", "Mo -2.90 -0.39 0.08"], "deepest_minimum": ["Fe 0.32 -0.19 0.00", "Mo 3.01 -0.10 0.00", "Se 4.73 -0.87 1.65", "Se 4.73 -0.87 -1.65", "Se -1.17 0.67 1.73", "Se -1.17 0.68 -1.73", "Mo -0.87 2.55 0.00", "Se -1.69 4.43 1.60", "Se -1.69 4.43 -1.60", "Mo 1.42 2.94 0.00", "Se 3.00 1.81 1.65", "Se 3.00 1.81 -1.65", "Se 1.56 4.77 1.69", "Se 1.56 4.77 -1.69", "Mo -1.83 -2.70 0.00", "Se -0.07 -3.51 1.65", "Se -0.07 -3.51 -1.65", "Mo 1.59 -2.56 0.00", "Se 3.12 -3.66 1.65", "Se 3.12 -3.66 -1.65", "Se -3.35 -3.73 1.69", "Se -3.35 -3.73 -1.69", "Se -4.68 -0.76 1.60", "Se -4.68 -0.76 -1.60", "Mo -2.65 -0.52 0.00"], "top_of_the_path": ["Fe 0.23 -0.13 0.06", "Mo 2.99 -0.09 0.03", "Se 4.74 -0.88 1.66", "Se 4.73 -0.89 -1.62", "Se -2.21 1.27 1.59", "Se -1.20 0.69 -1.73", "Mo -0.98 2.69 -0.13", "Se -1.62 4.54 1.57", "Se -1.64 4.58 -1.67", "Mo 1.39 2.92 0.02", "Se 2.99 1.81 1.66", "Se 2.99 1.80 -1.63", "Se 1.57 4.76 1.69", "Se 1.60 4.74 -1.69", "Mo -1.84 -2.66 0.02", "Se -0.08 -3.50 1.66", "Se -0.06 -3.49 -1.63", "Mo 1.58 -2.55 0.03", "Se 3.13 -3.67 1.66", "Se 3.13 -3.66 -1.62", "Se -3.34 -3.74 1.69", "Se -3.31 -3.75 -1.69", "Se -4.74 -0.87 1.57", "Se -4.78 -0.86 -1.67", "Mo -2.82 -0.49 -0.13"]}, "run_times": ["relaxation with r²SCAN+rVV10 in our DFT code (3 atoms): 7 s on 8 vCPUs (AMD EPYC).", "starting structures, relaxed by the learned potential PET-MAD-S 1.6 (74 atoms): 54 s on 4 vCPUs (AMD EPYC).", "r²SCAN+rVV10 relaxations in our DFT code, with searches for lower electronic states, 27 runs (74 to 75 atoms): 675 to 4,844 s each on 16 vCPUs (AMD EPYC, AMD EPYC 9755, Intel Xeon).", "a search for resting places and paths, by the learned potential PET-MAD-S 1.6 (75 atoms): 178 s on 8 vCPUs (AMD EPYC).", "r²SCAN+rVV10 climbing elastic band in our DFT code, with a search for lower electronic states at its top, 3 runs (75 atoms): 2,113 to 8,507 s each on 16 vCPUs (AMD EPYC, Intel Xeon).", "single points in our DFT code, with searches for lower electronic states, by r²SCAN+rVV10, rev-vdW-DF2, RPBE, 6 runs (1 to 75 atoms): 396 to 3,556 s each on 16 vCPUs (AMD EPYC, AMD EPYC 9755, Intel Xeon).", "HSE06+rVV10 single point in our DFT code, started from r²SCAN+rVV10's, with searches for lower electronic states, 3 runs (75 atoms): 172 to 193 s each on one H100.", "single points in our DFT code, with searches for lower electronic states, by r²SCAN+rVV10 (74 atoms): 1,162 s on 16 vCPUs (AMD EPYC 9755).", "HSE06+rVV10 single point in our DFT code, started from r²SCAN+rVV10's, with searches for lower electronic states, 2 runs (1 to 74 atoms): 28 to 284 s each on one H200.", "r²SCAN+rVV10 relaxation of the solid metal in our DFT code (1 atoms): 9 s on 8 vCPUs (AMD EPYC)."]}